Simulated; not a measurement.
{"material": "amorphous Si₂₉S₇₁", "nominal_atomic_percent": {"S": 71.0, "Si": 29.0}, "how_its_cells_were_made": "A learned potential (a NEP) cooled 6 melts of about 100 atoms (starting temperature 1200 K) at 0.7 K/ps, under 0.3 GPa, and another, PET-MAD, annealed them. VASP, in r²SCAN+rVV10 without spin, then relaxed each glass's atoms and volume at 0 K. The melts were cooled under a load, which was chosen to bring six trial glasses near their measured densities. So fast a quench leaves more disorder than a real glass has, and the composition may really crystallise or unmix.", "cell": "Number 2 of 6. One cell's values scatter about the glass's.", "atoms_in_the_cell": {"S": 71, "Si": 29}, "structure": {"method": "A learned potential's quench, last relaxed in r²SCAN+rVV10 by our DFT code.", "cubic_cell_side_angstrom": 14.205, "positions_angstrom": {"S": [[6.53, 1.13, 12.94], [12.21, 1.06, 10.33], [4.89, 9.52, 4.98], [0.01, 3.55, 8.88], [8.66, 2.32, 8.19], [14.19, 12.54, 4.5], [3.91, 13.35, 13.4], [12.7, 9.97, 2.21], [12.34, 6.59, 9.62], [5.08, 0.38, 1.99], [3.49, 2.6, 13.97], [9.04, 8.37, 11.08], [4.38, 2.22, 6.72], [1.84, 12.85, 1.74], [4.04, 5.98, 14.07], [6.33, 4.44, 11.83], [4.69, 10.23, 9.2], [12.26, 1.71, 13.87], [9.61, 13.95, 12.71], [0.81, 2.19, 12.16], [1.24, 13.78, 10.32], [11.6, 12.89, 1.18], [3.68, 8.51, 8.59], [1.37, 1.12, 7.26], [6.57, 5.06, 7.31], [12.76, 11.86, 11.42], [3.54, 11.05, 10.71], [12.58, 9.49, 5.38], [0.66, 9.17, 10.43], [1.74, 4.21, 5.38], [6.6, 3.78, 1.09], [1.68, 11.29, 7.74], [1.34, 5.43, 11.12], [6.55, 6.49, 4.38], [10.17, 3.08, 7.12], [1.62, 9.85, 3.74], [12.45, 4.14, 4.81], [4.17, 13.66, 8.7], [8.02, 12.55, 1.18], [7.91, 9.12, 6.51], [11.59, 9.43, 8.86], [2.32, 1.38, 3.88], [12.72, 1.06, 3.21], [0.49, 3.69, 1.98], [0.5, 8.01, 7.42], [9.5, 11.74, 10.02], [7.35, 7.25, 13.92], [3.82, 4.48, 2.85], [3.6, 12.62, 4.77], [10.3, 10.58, 13.39], [7.57, 2.05, 5.46], [3.38, 2.67, 9.97], [10.55, 7.17, 3.69], [12.17, 4.25, 11.65], [7.71, 9.17, 2.85], [13.75, 6.87, 3.15], [9.95, 13.47, 4.19], [6.84, 12.49, 4.48], [5.43, 7.63, 11.33], [9.38, 10.23, 3.45], [9.23, 3.24, 12.93], [9.49, 1.53, 1.65], [11.51, 4.39, 1.73], [12.44, 12.76, 8.3], [7.01, 10.61, 12.29], [9.35, 2.88, 5.07], [8.87, 7.4, 7.15], [8.09, 0.71, 6.99], [7.52, 6.52, 8.43], [4.82, 11.04, 1.82], [5.32, 6.0, 6.0]], "Si": [[6.81, 8.58, 4.73], [3.23, 1.32, 8.27], [4.48, 4.14, 0.85], [13.8, 10.52, 3.98], [10.13, 1.51, 13.81], [12.8, 3.17, 2.92], [5.79, 6.22, 12.89], [1.72, 9.31, 8.56], [2.55, 12.39, 9.34], [12.02, 5.66, 3.37], [2.03, 3.43, 3.4], [3.92, 12.91, 1.29], [9.04, 10.42, 11.65], [1.88, 11.96, 3.68], [4.81, 0.93, 14.15], [2.46, 2.25, 5.81], [12.92, 2.29, 11.93], [7.13, 3.14, 13.31], [1.45, 3.37, 10.46], [13.33, 13.45, 10.12], [13.61, 5.05, 10.28], [13.43, 8.33, 9.11], [12.31, 8.38, 3.58], [7.19, 8.47, 12.17], [11.61, 11.38, 9.7], [5.11, 11.35, 3.91], [10.88, 0.19, 2.52], [8.54, 12.17, 3.21], [9.85, 12.49, 0.05]]}}, "density": {"method": "The volume that VASP's r²SCAN+rVV10 gave after the learned potential's quench.", "known_error": "It was about 4% under the measured density in 32 chalcogenide glasses and films.", "g_per_cm3": 1.79}, "thermal_conductivity": {"method": "Calculated by the harmonic theory of Allen and Feldman, in r²SCAN+rVV10 without spin, by our plane-wave PAW DFT code. That relaxed the cell's atoms again at its volume, to 0.003 eV/Å, and found its force constants by perturbation theory, at 300 eV and Γ. They were interpolated to 4×4×4 wavevectors, with the long-ranged forces of the Born charges. A mode's diffusivity sums its couplings to the others by the heat flux, and we gave that sum's delta function a Gaussian's standard deviation of 0.8 meV, which is four spacings of the lower half of the modes. The modes have Bose–Einstein statistics, and the structure is frozen at every temperature. Anharmonicity, the long free paths of sound waves, any electrons' heat and a film's interfaces are left out.", "known_error": "It usually reads low, and it failed its check on changes. For about 35 chalcogenide glasses and films at room temperature, it gave a median of about 0.75 of the measured value, and 0.6 to 1.15 for eight in ten. Most bulk selenides read about 0.7, as did Ge₂Sb₂Te₅, the best-measured film, while one laboratory's films and two Te-rich glasses mostly read high. It followed the changes among bulk Ge–Ga–Se glasses, but among like tellurides it did worse than assuming none. Other temperatures are unchecked, and many such glasses soften or crystallise below 600 K.", "cautions": ["Some of these results are doubtful; see the notes after them."], "at_300_k_w_per_m_k": 0.239, "along_x_y_and_z_at_300_k_w_per_m_k": [0.209, 0.363, 0.146], "by_temperature_w_per_m_k": {"100 K": 0.165, "150 K": 0.196, "200 K": 0.216, "250 K": 0.23, "300 K": 0.239, "400 K": 0.251, "500 K": 0.257, "600 K": 0.26}, "notes_on_the_results": {"cautions": ["In this cell, some interpolated modes away from Γ are imaginary, and are left out."]}}, "dielectric_response": {"method": "Perturbation theory in r²SCAN+rVV10 by our DFT code, on one shifted k-point, with the ions' part from the harmonic modes at Γ. One soft mode can dominate that part in a cell.", "known_error": "These weren't checked against measurements, and defect levels in a quenched cell's gap can inflate them. In 99 chalcogenide cells the electronic constant was a median 6% above that of a method in VASP, and the static one 9%.", "electronic_dielectric_constant": 3.51, "static_dielectric_constant": 4.55, "mean_born_charges_e": {"S": -0.98, "Si": 2.4}}, "run_times": ["r²SCAN+rVV10 relaxation, perturbation theory with a field and Allen–Feldman sums in our DFT code (100 atoms): 434 s on 16 vCPUs (AMD EPYC)."]}